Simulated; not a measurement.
{"formula": "V2O5", "space_group": "P2_1/m", "property": "core-level shift in X-ray photoemission", "of": {"line": "V 2p", "reference": "vanadium, in space group 229"}, "method": {"name": "r²SCAN without spin–orbit coupling, with a core electron taken out of one atom in a supercell of 56 atoms, and the valence electrons relaxed (ΔSCF). Our own script subtracts the reference crystal's result", "program": "VASP 6.6.1, with our DFT code and pydefect 0.10.1 for a charged supercell's images", "known_error": "In our tests on 16 lines of oxides with a gap, 11 shifts were 0.4 to 1.5 eV above the measured ones, by 1.1 on average, and the others, which were Ti's and those of the narrow-gap Bi₂O₂Se, were up to 0.8 below them."}, "notes": ["The hole leaves the supercell charged. The screening part includes a correction of +0.41 eV for its periodic images, with the electrons' permittivity of 4.4 to 7.4 that our DFT code gives in r²SCAN.", "Counted from the valence band's top, as the known error's measurements of such crystals are too, a shift tells as much of that top as of the atom's charge. Counted from the Fermi level, as most spectra are, the line would lie higher by up to that top's real distance from the conduction band. The top is r²SCAN's, whose error differs between kinds of state, so a small shift between two crystals with unlike tops may be the functional's.", "The sites of V are numbered as the structure lists them, and a value without a site is the mean over its atoms.", "A positive shift is a higher binding energy than the reference's. The initial-state part is from the level's depth in the ground state, and the screening part is positive where the hole is screened less well than in the reference. Satellites, vibrations and surfaces are left out.", "The level's depth is from the crystal's own cell, and the screening part from two runs of the supercell with the same settings, with the hole and without. There the hole's atom is a species of its own, and the others may have softer PAW files.", "The reference was calculated at its measured structure.", "The remaining notes are on the crystal's structure and ground state.", "The measured crystal that matches it was made under high pressure, and may be only metastable at normal pressure.", "A real form can lie above another if it is made at high pressure or temperature. DFT can also misrank two forms, as r²SCAN puts rutile above anatase, and hcp Co above bcc.", "The gap in r²SCAN+rVV10 is typically 20 to 30% too narrow, by our tests."], "caution": "The crystal's structure or ground state is in some doubt; see the notes after the results.", "structure": {"cell": {"a": 6.261, "b": 3.537, "c": 7.043, "beta": 90.46}, "sites": [["V", "2e", 0.1953, 0.25, 0.4002], ["V", "2e", 0.742, 0.25, 0.2181], ["O", "2e", 0.0369, 0.25, 0.1983], ["O", "2e", 0.261, 0.25, 0.6958], ["O", "2e", 0.4397, 0.25, 0.3242], ["O", "2e", 0.6765, 0.25, 0.0038], ["O", "2e", 0.8542, 0.25, 0.5325]], "relaxed_in": "r²SCAN+rVV10", "starting_structure": "a measured one from the Crystallography Open Database"}, "values": {"binding_energy_from_the_valence_band_top_eV": 514.45, "binding_energy_shift_eV": 2.35, "initial_state_part_eV": 0.81, "screening_part_eV": 1.55, "binding_energy_from_the_valence_band_top_by_site_eV": {"V1": 514.53, "V2": 514.37}, "binding_energy_shift_by_site_eV": {"V1": 2.43, "V2": 2.27}, "initial_state_part_by_site_eV": {"V1": 0.97, "V2": 0.65}, "screening_part_by_site_eV": {"V1": 1.46, "V2": 1.63}, "counted_from": "the valence band's top", "reference_counted_from": "the Fermi level"}, "ground_state": {"method": "r²SCAN+rVV10", "program": "our DFT code", "energy_above_hull_meV_per_atom": 16, "magnetic_order": "none"}, "notes_on_the_results": {"notes": ["The remaining notes are on the crystal's structure and ground state.", "The crystal lies 16 meV per atom above another structure of this formula, one from our own calculations in space group P4/n."]}, "run_times": {"this_property": ["Our DFT code, r²SCAN DFPT permittivity and Born charges with their ground state (14 atoms, 108 k-points, further k-points of its own for the field's response): 14 s on 16 vCPUs (AMD EPYC).", "pydefect, image-charge correction: 2 s on 4 vCPUs (AMD EPYC).", "Its runs, timed or not, include those on its reference."]}}